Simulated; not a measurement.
{"formula": "GeRuS", "space_group": "Pmn2_1", "property": "lattice thermal conductivity", "of": {"temperature_K": 600}, "method": {"name": "the phonons' Boltzmann equation with three-phonon, four-phonon and isotope scattering, and wave-like tunnelling between branches, on forces from r²SCAN", "program": "The DFT code, phono3py 4.13 and FourPhonon 1.3, with our own scripts for the force constants", "known_error": "In our test of r²SCAN near 300 K on 44 crystals that are bonded in three dimensions, it lay typically 13% above single crystals' measured values and 50% above polycrystals', and one in ten was off by a factor of 2."}, "notes": ["The crystal is taken as perfectly ordered, and any mixing of its elements on one kind of site, as in a solid solution, would usually lower the conductivity, and greatly if their masses differ widely.", "The conductivity is a mean over directions, for the perfect lattice as it is at 0 K, whether or not that survives to this temperature.", "The force constants were fitted to the forces in 78 randomly displaced supercells, with Born charges found by perturbation theory with r²SCAN.", "The strongest bonds set the cubic forces' share, which says little of a loosely held atom.", "The carriers' medians are weighted by the heat that each mode carries, and that of the free path needn't be the product of the other two. These medians follow whichever modes still carry the heat, so more scattering can raise them.", "Branches are counted from the lowest at each wavevector.", "The phonons' mesh has 405 wavevectors, and a listed mode's share of the heat is that of all its equivalent wavevectors together. The modes nearest Γ also stand for the longer waves that the mesh misses, so their shares, and those of the lowest frequencies, depend on the mesh.", "Tunnelling between branches is in the conductivity, and is left out of the shares of the heat and of the medians.", "An element's sites are numbered in the order in which the structure lists them.", "Wavevectors q are in the reciprocal axes of the conventional cell."], "values": {"conductivity_W_per_m_K": 7.7, "conductivity_by_axis_W_per_m_K": {"a": 6.5, "b": 7.8, "c": 8.8}, "isotopically_pure_conductivity_W_per_m_K": 7.9, "conductivity_in_100_nm_grains_W_per_m_K": 5.0, "conductivity_by_axis_within_one_100_nm_grain_W_per_m_K": {"a": 4.2, "b": 5.1, "c": 5.7}, "frequency_below_which_heat_is_carried_in_100_nm_grains_cm-1": {"50%": 90, "90%": 134}, "percent_of_heat_by_the_lowest_three_branches_in_100_nm_grains": 69, "lattice_thermal_diffusivity_mm2_per_s": 3.1, "isochoric_heat_capacity_MJ_per_m3_K": 2.52, "heat_carriers": {"median_free_path_nm": 43, "median_speed_km_per_s": 3.4, "median_lifetime_ps": 12, "percent_of_heat_capacity_that_carries_half_the_heat": 0.99}, "frequency_below_which_heat_is_carried_cm-1": {"50%": 77, "90%": 124}, "percent_of_heat_by_frequency_cm-1": {"0 to 20": 2, "20 to 40": 13, "40 to 60": 20, "60 to 80": 18, "80 to 100": 20, "100 to 120": 15, "120 to 140": 6, "140 to 160": 2, "over 160": 4}, "percent_of_heat_by_branch": {"1": 31, "2": 22, "3": 24, "4": 7, "5": 6, "6": 2, "7 to 54": 9}, "modes_that_carry_the_most_heat": [{"branch": 3, "at": "q = (0, 0, 1/9)", "equivalent_wavevectors": 2, "frequency_cm-1": 44, "speed_km_per_s": 6.2, "lifetime_ps": 37, "percent_of_heat": 2.6}, {"branch": 3, "at": "q = (1/5, 1/9, 1/9)", "equivalent_wavevectors": 8, "frequency_cm-1": 75, "speed_km_per_s": 6.0, "lifetime_ps": 13, "percent_of_heat": 2.6}, {"branch": 3, "at": "q = (1/5, 1/9, 0)", "equivalent_wavevectors": 4, "frequency_cm-1": 55, "speed_km_per_s": 5.6, "lifetime_ps": 25, "percent_of_heat": 2.4}, {"branch": 1, "at": "q = (1/5, 1/9, 1/9)", "equivalent_wavevectors": 8, "frequency_cm-1": 41, "speed_km_per_s": 3.3, "lifetime_ps": 33, "percent_of_heat": 2.0}, {"branch": 1, "at": "q = (0, 1/9, 0)", "equivalent_wavevectors": 2, "frequency_cm-1": 19, "speed_km_per_s": 3.2, "lifetime_ps": 130, "percent_of_heat": 2.0}, {"branch": 1, "at": "q = (1/5, 0, 0)", "equivalent_wavevectors": 2, "frequency_cm-1": 24, "speed_km_per_s": 3.2, "lifetime_ps": 94, "percent_of_heat": 1.9}, {"branch": 3, "at": "q = (0, 1/9, 1/9)", "equivalent_wavevectors": 4, "frequency_cm-1": 62, "speed_km_per_s": 6.3, "lifetime_ps": 15, "percent_of_heat": 1.8}, {"branch": 3, "at": "q = (1/5, 0, 0)", "equivalent_wavevectors": 2, "frequency_cm-1": 44, "speed_km_per_s": 5.7, "lifetime_ps": 26, "percent_of_heat": 1.7}], "heat_capacity_weighted_anharmonic_linewidth_percent_of_frequency": 1.1, "cubic_forces_at_classical_thermal_displacements_percent_of_harmonic": 18, "four_phonon_percent_of_heat_carrying_phonons_scattering": 4, "tunnelling_percent_of_conductivity": 3}, "structure": {"cell": {"a": 8.892, "b": 6.09, "c": 5.286}, "sites": [["Ge", "2a", 0, 0.1053, 0], ["Ge", "4b", 0.1599, 0.6051, 0.1683], ["Ru", "2a", 0, 0.7513, 0.811], ["Ru", "4b", 0.1678, 0.2412, 0.3454], ["S", "2a", 0, 0.3654, 0.657], ["S", "4b", 0.1737, 0.869, 0.5116]], "relaxed_in": "r²SCAN", "starting_structure": "a calculated one from the Alexandria database"}, "ground_state": {"method": "r²SCAN", "program": "dft", "energy_above_hull_meV_per_atom": 0, "magnetic_order": "none"}, "notes_on_the_results": {"notes": ["The conductivity would be 4% higher without four-phonon scattering, and unchanged in the relaxation-time approximation.", "Our own correction for the longest sound waves, which phono3py's mesh samples poorly, gives 12% of the conductivity.", "The grains' walls are taken to scatter every phonon. The conductivity in grains includes 0.24 W/(m K) of tunnelling, which was calculated again with the walls' scattering added to the modes' widths. The values by axis within one grain include tunnelling.", "Tunnelling isn't calculated again for the mean values without four-phonon scattering and with one isotope of each element, but is held at 0.24 W/(m K).", "By the fitted force constants, the lowest optical mode at Γ is 102 cm⁻¹, moving the atoms mostly along b, with 50% of its kinetic energy on Ge (50% on Ge2), 35% on Ru (35% on Ru2) and 14% on S (14% on S2); and the lowest mode of the waves that double the cell, at q = (1/2, 0, 0), is 58 cm⁻¹, moving the atoms mostly along b, with 45% of its kinetic energy on Ru (30% on Ru2 and 15% on Ru1), 40% on Ge (27% on Ge2 and 13% on Ge1) and 15% on S (10% on S2). A mode can be low because its atoms are heavy, so these shares needn't show which atom is held most loosely.", "A separate calculation of its harmonic spectrum, by frozen waves, found no imaginary mode at its own wavevectors.", "The remaining notes are on the crystal's structure and ground state.", "At its size, the gap in r²SCAN is typically 20 to 40% too narrow, by our tests, and can be under half the real one."]}, "run_times": {"this_property": ["Drawing of randomly displaced supercells: 2 s on 4 vCPUs (AMD EPYC).", "r²SCAN single point, 82 runs: from 7 s (54 atoms, 2×2×2 k-mesh) to 1.9 min (90 atoms, 12 k-points) on 16 vCPUs, summing to 41 min.", "r²SCAN DFPT permittivity and Born charges with their ground state (18 atoms, 90 k-points, further k-points of its own for the field's response): 73 s on 16 vCPUs (Intel Xeon).", "phono3py and FourPhonon, phonon Boltzmann transport with three-phonon scattering and randomly sampled four-phonon processes, after a fit of force constants to given forces (18 atoms, 405 three-phonon q-points): 3.9 min on 16 vCPUs (AMD EPYC).", "Together these used 12 vCPU-hours."]}}